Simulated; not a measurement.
{"formula": "Y5Sc4Al4", "space_group": "C2/m", "property": "Bader charges", "method": {"name": "r²SCAN, with Bader's analysis of the density", "program": "our DFT code", "known_error": "In our tests on over 100 crystals, our DFT code's and VASP's mean charges of an element differed by 0.01 e in the median, and by about 0.3 e at most, in perchlorates, where our DFT code's match a calculation with all the electrons."}, "notes": ["Sites are numbered by element in the order of the structure's list, and are given only where an element's atoms differ by 0.05 e or more.", "A Bader charge is not an oxidation state: in a salt it's usually smaller, and in an alloy it also counts how the atoms share the space.", "Our own script averages the atoms' charges, and gives any maximum of the density on a bond between two like atoms of a non-metal or metalloid to those atoms.", "Electrons between the atoms, as in an electride, count as an atom's unless the density has a maximum there."], "caution": "The crystal's structure or ground state is in some doubt; see the notes after the results.", "values": {"mean_charges_e": {"Y": 1.19, "Sc": 1.0, "Al": -2.49}, "charges_of_unlike_sites_e": {"Y1": 0.79, "Y2": 1.32, "Y3": 1.26, "Sc1": 1.13, "Sc2": 0.88, "Al1": -2.58, "Al2": -2.4}, "mean_basin_volumes_Å3": {"Y": 21.1, "Sc": 16.7, "Al": 39.4}}, "structure": {"cell": {"a": 16.178, "b": 4.802, "c": 10.873, "beta": 128.58}, "sites": [["Y", "2a", 0, 0, 0], ["Y", "4i", 0.3085, 0, 0.9305], ["Y", "4i", 0.3979, 0, 0.6967], ["Sc", "4i", 0.1214, 0, 0.5278], ["Sc", "4i", 0.4012, 0, 0.3133], ["Al", "4i", 0.0756, 0, 0.8019], ["Al", "4i", 0.2287, 0, 0.3259]], "relaxed_in": "r²SCAN", "starting_structure": "a calculated one from the Alexandria database"}, "ground_state": {"method": "r²SCAN", "program": "our DFT code", "energy_above_hull_meV_per_atom": 36, "magnetic_order": "antiferromagnetic"}, "notes_on_the_results": {"notes": ["The remaining notes are on the crystal's structure and ground state.", "The crystal's relaxation began in space group I4/m with 13 atoms in the primitive cell, and didn't keep that symmetry.", "DFT often gives a metal weak moments that the real one lacks, so this one's may not be real.", "Against the structure on which the magnetic orders were first compared, the lowest one's relaxation strains the crystal by up to 10.1% and shifts atoms by up to 0.32 Å."]}, "run_times": {"this_property": ["Our DFT code, r²SCAN single point with Bader charges (26 atoms, 192 k-points, spin-polarised): 2.5 min on 16 vCPUs (AMD EPYC)."]}}